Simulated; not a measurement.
{"formula": "NbMoNi6", "space_group": "Pmm2", "property": "Bader charges", "method": {"name": "r²SCAN, with Bader's analysis of the density", "program": "our DFT code", "known_error": "In our tests on over 100 crystals, our DFT code's and VASP's mean charges of an element differed by 0.01 e in the median, and by about 0.3 e at most, in perchlorates, where our DFT code's match a calculation with all the electrons."}, "notes": ["A Bader charge is not an oxidation state: in a salt it's usually smaller, and in an alloy it also counts how the atoms share the space.", "Our own script averages the atoms' charges, and gives any maximum of the density on a bond between two like atoms of a non-metal or metalloid to those atoms.", "Electrons between the atoms, as in an electride, count as an atom's unless the density has a maximum there."], "structure": {"cell": {"a": 4.212, "b": 5.018, "c": 4.46}, "sites": [["Nb", "1a", 0, 0, 0], ["Mo", "1d", 0.5, 0.5, 0.3044], ["Ni", "1b", 0, 0.5, 0.9856], ["Ni", "1c", 0.5, 0, 0.3333], ["Ni", "2g", 0, 0.2555, 0.4926], ["Ni", "2h", 0.5, 0.2546, 0.8105]], "relaxed_in": "r²SCAN", "starting_structure": "a calculated one from the Materials Project"}, "values": {"mean_charges_e": {"Nb": 1.29, "Mo": 0.77, "Ni": -0.34}, "mean_basin_volumes_Å3": {"Nb": 12.2, "Mo": 13.1, "Ni": 11.5}}, "ground_state": {"method": "r²SCAN", "program": "our DFT code", "energy_above_hull_meV_per_atom": 0, "magnetic_order": "none"}, "run_times": {"this_property": ["Our DFT code, r²SCAN single point with Bader charges (8 atoms, 896 k-points): 76 s on 4 vCPUs (AMD EPYC)."]}}